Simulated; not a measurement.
{"formula": "VMn2Co5", "space_group": "I4/mmm", "property": "optical response and colour of a metal", "method": {"name": "r²SCAN", "program": "dft", "known_error": "In our tests on 21 metals, its reflectance near 633 nm missed the measured one by 4 percentage points in the median, but by 19 to 28 in copper, TiN and AuAl₂, and in an earlier test by 38 in VN."}, "notes": ["The spectrum is that of independent particles, without local fields or spin–orbit coupling. The free electrons' damping isn't calculated, but taken as 0.1 eV. The transitions between bands are smeared by 0.1 eV, and their lifetimes, which would smooth peaks and dips, are left out.", "A reflectance is a flat surface's at normal incidence, and the colour is that of its mirror reflection in daylight. They and ε are means over polarisations. The film is free-standing and has that mean ε, and the sunlight is AM1.5G. The sphere is far smaller than the wavelength, and a value for a range is a mean over photon energy.", "These are the figures of the magnetic order that is given, and can change much with that order. The plasma energy and colour can be far off if the moments are false.", "The lowest plasmon is taken as the first energy at which ε₁ rises through zero with an ε₂ under 2, or under 5 if that zero is sharp. The strongest peak of energy loss can lie far higher. Over 8 eV ε₁ often grazes zero, so the plasmon can be many eV wide, and another zero could have counted. Its energy hasn't been tested against measurement.", "The remaining notes are on the crystal's structure and ground state.", "r²SCAN puts the magnetic metals Cr, Fe and Co too low in energy beside many of their compounds, so one that has been made can seem unstable, most of all where that element is among its competing phases.", "r²SCAN can give a metal moments that are too large, or that the real one lacks, and can choose the wrong order."], "structure": {"cell": {"a": 4.049, "c": 11.524}, "sites": [["V", "2a", 0, 0, 0], ["Mn", "4e", 0, 0, 0.2508], ["Co", "2b", 0, 0, 0.5], ["Co", "8g", 0, 0.5, 0.1192]], "relaxed_in": "r²SCAN", "starting_structure": "a calculated one from the Alexandria database"}, "values": {"unscreened_plasma_energy_of_free_electrons_eV": 2.9, "polarisation_of_plasmon_and_onset": "none, as they are those of the mean ε", "lowest_plasmon_eV": 15.69, "interband_onset_eV": null, "reflectance_percent": {"450 nm": 61, "550 nm": 60, "633 nm": 64, "650 nm": 64}, "permittivity_at_633_nm": {"ε1": -1.2, "ε2": 38}, "interband_ε2": {"0.5 eV": 67, "0.75 eV": 26, "1 eV": 27, "1.25 eV": 38, "1.5 eV": 42, "2 eV": 35, "3 eV": 20, "5 eV": 6.4}, "plasmonic_quality_−ε1/ε2_at_633_nm": 0.03, "colour_CIELAB": {"L*": 82, "a*": 2, "b*": 0, "C*": 2}, "sunlight_absorbed_by_an_opaque_piece_percent": 39, "daylight_through_a_10_nm_film_percent": 14, "width_of_hyperbolic_range_eV": 0.0, "absorption_of_a_small_sphere_in_water_um2_per_um3": {"400 to 700 nm": 9.9, "700 to 1350 nm": 2.8}, "mean_interband_ε2_from_800_to_2500_nm": 36}, "ground_state": {"method": "r²SCAN", "program": "dft", "energy_above_hull_meV_per_atom": 39, "magnetic_order": "ferrimagnetic"}, "notes_on_the_results": {"notes": ["The mean ε₁ first rises through zero at 0.71 eV, but with an ε₂ of 30 that is too damped to count as a plasmon. The lowest zero that is sharp, or has little loss, is the plasmon at 15.69 eV.", "Up to 8 eV, the mean ε₂ of the transitions between bands has a local peak of 43 at 1.4 eV. It is already over 1 at 0.3 eV, the lowest energy that is looked at, so no onset is given. A clear window, in which it stays under 1 just above the plasmon, is looked for only where the plasmon lies under 5 eV.", "The absorption of a small sphere of it in water has no strong, clear peak between 0.5 and 5 eV, but rises to 78 μm² per μm³ by 5 eV. The sphere's plasmon needs ε₁ near −3.5 and a small ε₂.", "From 0.53 eV to 0.76 eV, ε₁ is negative for one polarisation and positive for another. But to count as hyperbolic it has to be larger in size than ε₂ in both, and no such range is 0.05 eV wide. Within that stretch it comes nearest at 0.65 eV, where ε is −19 + 43i across c and 11 + 25i along c."]}, "run_times": {"this_property": ["r²SCAN single point with independent-particle optics (8 atoms, 864 k-points, 145 bands, k·p interpolation between the k-points, spin-polarised): 5.4 min on 4 vCPUs (Intel Xeon)."]}}